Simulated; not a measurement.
{"formula": "NaCa2Si3O8(OH)", "space_group": "P-1", "property": "Seebeck coefficient against doping and temperature", "of": {"carriers": "holes"}, "method": {"name": "Boltzmann equation at a constant relaxation time, on r²SCAN's bands with spin–orbit coupling", "program": "The DFT code and BoltzTraP2 26.3.1", "known_error": "In our only tests with gaps over 1 eV in r²SCAN, on three oxides and TiCoSb, whose gaps reach 2.2 eV, it fell short of all 14 measured coefficients, typically by a third."}, "notes": ["BoltzTraP2 interpolated the bands from 194 k-points that symmetry leaves distinct, and misses further points near the edges by about 1 meV.", "Each mass is that of one parabolic band with as many holes and the same conductivity or Seebeck coefficient.", "The values without an axis are for grains of all orientations side by side. In so low a symmetry the axes are the conductivity's principal ones, which are found anew at each doping and temperature.", "While one sign of carrier conducts, the coefficient depends on how the relaxation time changes with energy, and not on its length. The second set of values has scattering in proportion to the density of states, which in doped crystals missed measurements by more, nearly always falling short, and sometimes had the wrong sign.", "Doping only moves the Fermi level in the static crystal's bands, which is crude at 10²¹ per cm³. Phonon drag and polarons are left out, and whether the crystal can be so doped or so heated isn't calculated.", "The remaining notes are on the crystal's structure and ground state.", "The gap in r²SCAN is typically 20 to 30% too narrow, by our tests."], "caution": "Some of these results are doubtful; see the notes after them.", "structure": {"cell": {"a": 7.027, "b": 7.033, "c": 7.971, "alpha": 102.44, "beta": 95.27, "gamma": 90.71}, "sites": [["Na", "2i", 0.1579, 0.2444, 0.4459], ["Ca", "2i", 0.3572, 0.9049, 0.1441], ["Ca", "2i", 0.3588, 0.4159, 0.1528], ["H", "2i", 0.032, 0.1354, 0.1639], ["Si", "2i", 0.1536, 0.5466, 0.784], ["Si", "2i", 0.1637, 0.0989, 0.7797], ["Si", "2i", 0.3552, 0.7645, 0.5486], ["O", "2i", 0.0405, 0.9946, 0.1858], ["O", "2i", 0.0431, 0.3464, 0.1808], ["O", "2i", 0.1137, 0.3085, 0.7346], ["O", "2i", 0.2256, 0.5895, 0.6022], ["O", "2i", 0.2263, 0.9644, 0.5986], ["O", "2i", 0.3224, 0.6038, 0.9388], ["O", "2i", 0.3267, 0.1125, 0.936], ["O", "2i", 0.3746, 0.7132, 0.3458], ["O", "2i", 0.4461, 0.2028, 0.3296]], "relaxed_in": "r²SCAN", "starting_structure": "a measured one from the Crystallography Open Database"}, "values": {"net_doping_per_cm3": [1e+18, 1e+19, 1e+20, 1e+21], "seebeck_coefficient_microvolt_per_K": {"300 K": [785, 586, 388, 190], "600 K": [834, 636, 438, 239], "900 K": [863, 665, 467, 268]}, "seebeck_coefficient_with_scattering_by_density_of_states_microvolt_per_K": {"300 K": [806, 608, 410, 221], "600 K": [861, 663, 464, 265], "900 K": [882, 684, 486, 286]}, "seebeck_coefficient_by_axis_microvolt_per_K": {"best conducting": {"300 K": [770, 572, 373, 171], "600 K": [818, 620, 422, 223], "900 K": [850, 651, 453, 254]}, "second": {"300 K": [795, 597, 399, 206], "600 K": [843, 645, 446, 246], "900 K": [862, 664, 465, 266]}, "third": {"300 K": [823, 624, 426, 224], "600 K": [864, 666, 467, 268], "900 K": [898, 700, 502, 303]}}, "conductivity_over_relaxation_time_1e18_per_ohm_m_s": {"300 K": [0.0009, 0.009, 0.089, 0.8], "600 K": [0.00065, 0.0065, 0.064, 0.61], "900 K": [0.00054, 0.0054, 0.054, 0.53]}, "conductivity_over_relaxation_time_by_axis_1e18_per_ohm_m_s": {"best conducting": {"300 K": [0.0015, 0.015, 0.15, 1.3], "600 K": [0.00093, 0.0093, 0.093, 0.86], "900 K": [0.00073, 0.0073, 0.073, 0.7]}, "second": {"300 K": [0.00087, 0.0087, 0.086, 0.79], "600 K": [0.00069, 0.0069, 0.069, 0.68], "900 K": [0.00059, 0.0059, 0.059, 0.58]}, "third": {"300 K": [0.00034, 0.0034, 0.034, 0.32], "600 K": [0.00031, 0.0031, 0.031, 0.3], "900 K": [0.00031, 0.0031, 0.031, 0.3]}}, "fermi_level_below_the_valence_band_top_eV": {"300 K": [-0.2, -0.14, -0.08, -0.01], "600 K": [-0.43, -0.31, -0.19, -0.06], "900 K": [-0.67, -0.49, -0.31, -0.12]}, "conductivity_mass_in_electron_masses": {"300 K": [31, 31, 32, 35], "600 K": [44, 44, 44, 46], "900 K": [52, 52, 52, 54]}, "seebeck_mass_in_electron_masses": {"300 K": [9.5, 9.5, 9.5, 8.8], "600 K": [7.0, 7.0, 7.0, 6.7], "900 K": [5.8, 5.8, 5.8, 5.6]}, "highest_power_factor_over_relaxation_time_1e10_W_per_m_K2_s": {"300 K": 2.9, "600 K": 3.5, "900 K": 3.8}, "doping_at_that_power_factor_per_cm3": {"300 K": 1e+21, "600 K": 1e+21, "900 K": 1e+21}, "seebeck_coefficient_at_that_power_factor_microvolt_per_K": {"300 K": 190, "600 K": 239, "900 K": 268}, "gap_of_these_bands_eV": 5.66}, "ground_state": {"method": "r²SCAN", "program": "dft", "energy_above_hull_meV_per_atom": 0, "magnetic_order": "none"}, "notes_on_the_results": {"notes": ["The holes are so heavy that they may hop rather than move in bands, which the calculation assumes.", "The bands have a gap of 5.66 eV, against a gap of 5.67 eV without spin–orbit coupling.", "Within 0.3 eV of their top, the valence bands have maxima at the zone-boundary point k = (0.5, 0, 0) (one valley), at the zone-boundary point k = (0, 0.5, −0.5) (one valley, 0.05 eV lower), at the zone-boundary point k = (0, 0, 0.5) (one valley, 0.16 eV lower) and at Γ (one valley, 0.23 eV lower). Here k is in the reciprocal axes of the conventional cell. Valleys with a barrier of under 15 meV between them count as one.", "The highest power factor is sought among the dopings of 10¹⁷ to 10²¹ per cm³ that give the coefficient the carriers' own sign, and leave the Fermi level within 0.5 eV of the gap. At 300, 600 and 900 K it is still rising at one of those limits."]}, "run_times": {"this_property": ["r²SCAN+SOC single point with band energies, 3 runs (32 atoms, 24 k-points): from 40 s (bands at 61 k-points) to 82 s (bands at 111 k-points) on 16 vCPUs (AMD EPYC), summing to 2.9 min.", "BoltzTraP2, band interpolation and Boltzmann transport (32 atoms, 19 bands, 194 irreducible k-points): 6 s on 4 vCPUs (AMD EPYC).", "BoltzTraP2, band interpolation and search for valleys (32 atoms, 19 bands, 194 irreducible k-points): 3 s on 4 vCPUs (AMD EPYC).", "Together these used 47 vCPU-minutes."]}}